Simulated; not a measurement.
{"formula": "ZrO2", "space_group": "Pca2_1", "property": "a dopant's or impurity's charge states, levels and formation energy", "of": {"defect": "interstitial Si"}, "series": ["Guests between the atoms in ZrO2 (Pca2_1)", "Si between the atoms in different crystals"], "results": {"r²SCAN": {"method": {"name": "r²SCAN supercell at one k-point, searched from several starting structures in PBEsol, with more supplied afterwards, corrected for its size, and set against HSE06's band edges, with the energies of the states that are stable or nearly so from a larger supercell of 192 atoms", "program": "VASP 6.6.1 for the supercells and the alignment of the band edges, and our DFT code for the host's permittivities, gap in HSE06 and competing phases, with our own scripts for the search, the relaxations and the size correction", "known_error": "As it's run here, against 10 measured levels of interstitials (all in Si or Ge), this method was 0.08 eV off on average, or 7% of the gap (18% at worst), where guessing mid-gap is 27% off. Any that it didn't find in the gap (2) count as at its edge. That passed our mark. The tests of the method as it's run here weren't blind: the calculation, and our rules for which values count, were refined after results on those cases had been seen, though nothing was fitted to them. Formation energies were checked only for 8 interstitial 3d metals in Si, and were 0.43 eV (16%) from measured ones on average, and mostly too low.", "formation_energies": "They are VASP's, all lowered by 0.17 eV, which is our DFT code's difference from it on single points at a charge of +4, each with its own elements. That is because VASP's PAW files here are lighter. At a charge of 0 the shifted energy still lies about 0.11 eV below our DFT code's."}, "values": {"host_band_gap_in_HSE06_eV": 5.5, "stable_charges": [4, 2, 0, -4], "further_charges_may_be_stable": true, "transition_levels": [{"charges": "+4/+2", "above_valence_band_eV": 3.88, "below_conduction_band_eV": 1.62}, {"charges": "+2/0", "above_valence_band_eV": 4.19, "below_conduction_band_eV": 1.31}, {"charges": "0/-4", "above_valence_band_eV": 4.71, "below_conduction_band_eV": 0.78}], "formation_energy_with_fermi_level_at_valence_band_top_eV": {"+4": -10.28, "+3": -6.01, "+2": -2.53, "+1": 1.75, "0": 5.85, "-1": 10.67, "-2": 15.56, "-3": 20.59, "-4": 24.7}, "formation_energy_with_fermi_level_in_mid_gap_eV": 0.72, "growth_for_these_energies": {"favours_the_defect": "most", "chemical_potentials_from_elements_at_0_K_eV": {"Si": -0.07}, "in_equilibrium_with": ["solid ZrSi from the Materials Project", "solid ZrSiO₄ from the Materials Project"]}}, "bader_charges": {"method": "Bader's partition of r²SCAN's density in our DFT code, on VASP's structures and spins, in units of e. They are usually much smaller than formal charges.", "by_the_cell's_charge": {"+4": {"guest": 3.32, "nearest_neighbours": [{"element": "O", "count": 6, "mean_charge": -1.48, "in_the_perfect_crystal": -1.35}]}, "+2": {"guest": 2.26, "nearest_neighbours": [{"element": "O", "count": 5, "mean_charge": -1.48, "in_the_perfect_crystal": -1.35}]}, "0": {"guest": 1.04, "nearest_neighbours": [{"element": "O", "count": 2, "mean_charge": -1.54, "in_the_perfect_crystal": -1.35}]}, "−4": {"guest": -1.16, "nearest_neighbours": [{"element": "Zr", "count": 5, "mean_charge": 2.4, "in_the_perfect_crystal": 2.69}, {"element": "O", "count": 6, "mean_charge": -1.35, "in_the_perfect_crystal": -1.35}]}}}, "second_code": {"method": "Our DFT code repeated the stable states in r²SCAN as single points on VASP's structures and spins, with its own PAW files and its own energies of the elements. It then searched each for a lower electronic state, with the spin free and the atoms held. The structures, the band edges, any change in a larger supercell and any hydrogen-like estimate are taken from the first calculation, so those aren't checked.", "levels_above_valence_band": {"(+4/+2)": {"VASP_eV": 3.88, "dft_eV": 3.91, "difference_as_percent_of_the_gap": 0.6}, "(+2/0)": {"VASP_eV": 4.19, "dft_eV": 4.21, "difference_as_percent_of_the_gap": 0.4}, "(0/−4)": {"VASP_eV": 4.71, "dft_eV": 4.71, "difference_as_percent_of_the_gap": -0.1}}, "formation_energy_from_the_elements_in_mid_gap": {"dft_eV": 0.65, "difference_as_percent": -21.0}, "search_by_charge": {"+4": "It found no state more than 0.05 eV lower.", "+2": "It found no state more than 0.05 eV lower.", "0": "It found no state more than 0.05 eV lower.", "−4": "It found no state more than 0.05 eV lower."}}, "g0w0": {"method": "Our DFT code ran G₀W₀ from r²SCAN, without spin–orbit coupling, on the host's own cell, with a k-mesh of 3×3×3, and on the defect's closed shells, with the supercell's 96 sites and one k-point. A closed shell's quasiparticle gives the level with the atoms held, and our own code corrects that for the cell's size, taking its charge as a point. VASP's energy of the relaxation that follows is added where an electron leaves, and subtracted where one arrives. A level that takes several electrons at once is the mean of its steps. These levels weren't converged in the cell's size or checked against measurements, and a d or f level can depend strongly on the functional from which G₀W₀ starts.", "host's_gap_eV": 5.74, "levels": {"(+2/0)": {"r²SCAN's_level_as_percent_of_HSE06's_gap": 76, "G₀W₀'s_level_above_its_valence_band_eV": 4.33, "as_percent_of_its_gap": 75, "steps": [{"from_charge": 2, "to_charge": 1, "G₀W₀'s_level_with_the_atoms_held_eV": 5.4, "r²SCAN's_relaxation_energy_eV": 0.84}, {"from_charge": 0, "to_charge": 1, "G₀W₀'s_level_with_the_atoms_held_eV": 2.73, "r²SCAN's_relaxation_energy_eV": 1.5, "change_in_a_larger_supercell_eV": -0.13}]}, "(0/−4)": {"r²SCAN's_level_as_percent_of_HSE06's_gap": 86, "G₀W₀'s_level_above_its_valence_band_eV": 4.84, "as_percent_of_its_gap": 84, "steps": [{"from_charge": 0, "to_charge": -1, "G₀W₀'s_level_with_the_atoms_held_eV": 5.46, "r²SCAN's_relaxation_energy_eV": 0.44, "change_in_a_larger_supercell_eV": -0.02}, {"from_charge": -2, "to_charge": -1, "G₀W₀'s_level_with_the_atoms_held_eV": 3.44, "r²SCAN's_relaxation_energy_eV": 1.48, "change_in_a_larger_supercell_eV": 0.01}, {"from_charge": -2, "to_charge": -3, "G₀W₀'s_level_with_the_atoms_held_eV": 5.85, "r²SCAN's_relaxation_energy_eV": 0.45, "change_in_a_larger_supercell_eV": -0.11}, {"from_charge": -4, "to_charge": -3, "G₀W₀'s_level_with_the_atoms_held_eV": 3.49, "r²SCAN's_relaxation_energy_eV": 0.69, "change_in_a_larger_supercell_eV": -0.04}]}}}}, "HSE06": {"method": {"name": "HSE06 supercell at one k-point, with the atoms relaxed from where r²SCAN left them after a search in PBEsol, and also from where the other hybrid did, and from the structures that were supplied afterwards, and corrected for its size, with r²SCAN's changes of energy in a larger supercell of 192 atoms", "program": "Our DFT code, after the semilocal runs in VASP 6.6.1, with our own scripts for the search, the relaxations and the size correction", "known_error": "As it's run here, against 9 measured levels of interstitials (all in Si or Ge), this method was 0.13 eV off on average, or 12% of the gap (28% at worst), where guessing mid-gap is 26% off. Any that it didn't find in the gap (2) count as at its edge. That missed our pass mark, since it lacked over a fifth of the levels. It gave no value for 1 more. The tests of the method as it's run here weren't blind: the calculation, and our rules for which values count, were refined after results on those cases had been seen, though nothing was fitted to them."}, "values": {"host_band_gap_eV": 5.53, "stable_charges": [4, 2, 1, 0, -4], "further_charges_may_be_stable": true, "transition_levels": [{"charges": "+4/+2", "above_valence_band_eV": 4.07, "below_conduction_band_eV": 1.46}, {"charges": "+2/+1", "above_valence_band_eV": 4.29, "below_conduction_band_eV": 1.24}, {"charges": "+1/0", "above_valence_band_eV": 4.34, "below_conduction_band_eV": 1.18}, {"charges": "0/-4", "above_valence_band_eV": 4.79, "below_conduction_band_eV": 0.74}], "capture_of_a_carrier": {"charge_before": 1, "captures": "hole", "zero_phonon_line_eV": 4.29, "relaxation_energy_eV": 0.64, "mean_phonon_energy_meV": null, "huang_rhys_factor": null, "classical_barrier_to_nonradiative_capture_eV": null, "emission_peak_if_radiative_eV": 3.65, "emission_width_at_300_K_eV": null}}}, "DD-RSH-CAM": {"method": {"name": "DD-RSH-CAM supercell at one k-point, with the atoms relaxed from where r²SCAN left them after a search in PBEsol, and also from where the other hybrid did, and from the structures that were supplied afterwards, and corrected for its size, with r²SCAN's changes of energy in a larger supercell of 192 atoms", "program": "Our DFT code, after the semilocal runs in VASP 6.6.1, with our own scripts for the search, the relaxations and the size correction", "known_error": "As it's run here, against 9 measured levels of interstitials (all in Si or Ge), this method was 0.23 eV off on average, or 20% of the gap (54% at worst), and mostly too high, where guessing mid-gap is 26% off. Any that it didn't find in the gap (2) count as at its edge. That missed our pass mark, since it lacked over a fifth of the levels. It gave no value for 1 more. The tests of the method as it's run here weren't blind: the calculation, and our rules for which values count, were refined after results on those cases had been seen, though nothing was fitted to them."}, "values": {"host_band_gap_eV": 6.48, "stable_charges": [4, 1, 0, -4], "further_charges_may_be_stable": true, "transition_levels": [{"charges": "+4/+1", "above_valence_band_eV": 4.87, "below_conduction_band_eV": 1.6}, {"charges": "+1/0", "above_valence_band_eV": 5.23, "below_conduction_band_eV": 1.25}, {"charges": "0/-4", "above_valence_band_eV": 5.41, "below_conduction_band_eV": 1.07}]}}}, "formation_energy_from_the_elements_in_mid_gap": {"about": "The guest comes from its element at 0 K, and any atom that it replaces returns to its own, so no compound limits their chemical potentials. The Fermi level is in the middle of HSE06's gap, and each method has its own lowest charge there. The elements have r²SCAN's structures and magnetic orders in each method, but for weak moments and moves worth under 0.05 eV, and any change that r²SCAN found in a larger supercell is added in each. Unless it's noted otherwise, the r²SCAN and rev-vdW-DF2 values are VASP's, shifted by our DFT code's difference from it on single points in r²SCAN. The HSE06 value comes from the same code and supercells as its levels, with no dispersion forces. The rev-vdW-DF2 value comes from single points in VASP on r²SCAN's structures and spins, at each charge within 0.5 eV of the lowest in r²SCAN. HSE06's and rev-vdW-DF2's formation energies haven't been checked against measurements.", "r²SCAN": {"program": "VASP, shifted towards our DFT code", "charge": 4, "energy_eV": 0.65}, "HSE06": {"program": "our DFT code", "charge": 4, "energy_eV": 0.14, "by_charge_with_fermi_level_at_valence_band_top_eV": {"+4": -10.92, "+2": -2.78, "+1": 1.5, "0": 5.85, "−4": 25.01}}, "rev-vdW-DF2": {"program": "VASP, shifted towards our DFT code", "charge": 4, "energy_eV": 1.27}, "agreement": {"on_the_sign": "they agree", "spread_eV": 1.13, "spread_as_percent_of_the_mean_size": 165}}, "explaining_quantities": {"about": "These are for the first supercell, and the charges that came out stable, except those whose energy is only an estimate. Each functional relaxes from the last one's structure, and stops once it's predicted to gain under 8 meV more (16 in r²SCAN, after its first step), so distances may be a few hundredths of an Å off its own minimum, or still the last one's. One k-point can split bonds that should be equal, by as much as 6% for a soft centre in a narrow gap, and so a splitting of that size doesn't show a real distortion. A guest's move off its site may be false too. Orbitals are Kohn–Sham ones at the supercell's one k-point, which misses the band edges, and count from that functional's own valence-band top with no correction for the cell's charge, so they aren't transition levels. The nearest atoms needn't all be bonded.", "host_band_edges_on_r²SCAN's_structure_with_the_mean_potentials_aligned": {"r²SCAN": {"valence_band_top_eV": 0.0, "conduction_band_bottom_eV": 4.39}, "HSE06": {"valence_band_top_eV": -0.73, "conduction_band_bottom_eV": 4.77}}, "host_static_permittivity_in_r²SCAN_principal_values": [21.9, 27.6, 28.1], "r²SCAN": {"moments_and_shares": "within VASP's atomic spheres", "by_charge": {"+4": {"nearest_atoms_Å": {"O": [1.75, 1.77, 1.78, 1.79, 1.79, 1.85]}, "largest_move_of_a_host_atom_Å": 0.93, "the_cell's_moment_μB": 0, "highest_filled_orbital": {"eV": -0.02, "percent_on_the_guest": 0}, "lowest_empty_orbital": {"eV": 4.34, "percent_on_the_guest": 0}}, "+2": {"nearest_atoms_Å": {"O": [1.72, 1.81, 1.84, 1.86, 2.01]}, "largest_move_of_a_host_atom_Å": 0.37, "the_cell's_moment_μB": 0, "highest_filled_orbital": {"eV": 2.18, "percent_on_the_guest": 17}, "lowest_empty_orbital": {"eV": 4.33, "percent_on_the_guest": 1}}, "0": {"nearest_atoms_Å": {"O": [1.71, 1.73, 2.2], "Zr": [2.54]}, "largest_move_of_a_host_atom_Å": 0.44, "the_cell's_moment_μB": 0, "highest_filled_orbital": {"eV": 2.45, "percent_on_the_guest": 20}, "lowest_empty_orbital": {"eV": 4.22, "percent_on_the_guest": 3}}, "-4": {"nearest_atoms_Å": {"Zr": [2.44, 2.49, 2.53, 2.77, 2.87], "O": [2.73, 2.73, 2.77, 2.92, 2.95, 2.96]}, "largest_move_of_a_host_atom_Å": 2.93, "the_cell's_moment_μB": 0, "highest_filled_orbital": {"eV": 2.64, "percent_on_the_guest": 27}, "lowest_empty_orbital": {"eV": 4.25, "percent_on_the_guest": 0}}}}, "HSE06": {"moments_and_shares": "Hirshfeld's and Voronoi's, in our DFT code", "by_charge": {"+4": {"nearest_atoms_Å": {"O": [1.75, 1.77, 1.77, 1.78, 1.79, 1.83]}, "largest_move_of_a_host_atom_Å": 0.91, "the_cell's_moment_μB": 0, "highest_filled_orbital": {"eV": -0.04, "percent_on_the_guest": 0}, "lowest_empty_orbital": {"eV": 5.53, "percent_on_the_guest": 0}}, "+2": {"nearest_atoms_Å": {"O": [1.71, 1.79, 1.82, 1.84, 2.02]}, "largest_move_of_a_host_atom_Å": 0.37, "the_cell's_moment_μB": 0, "highest_filled_orbital": {"eV": 2.62, "percent_on_the_guest": 26}, "lowest_empty_orbital": {"eV": 5.46, "percent_on_the_guest": 1}}, "+1": {"nearest_atoms_Å": {"O": [1.67, 1.69, 1.7, 2.39]}, "largest_move_of_a_host_atom_Å": 1.5, "the_cell's_moment_μB": 1, "moment_on_the_guest_μB": 0.01, "highest_filled_orbital": {"eV": 3.93, "percent_on_the_guest": 2}, "lowest_empty_orbital": {"eV": 5.24, "percent_on_the_guest": 1}}, "0": {"nearest_atoms_Å": {"O": [1.69, 1.71, 2.21], "Zr": [2.55]}, "largest_move_of_a_host_atom_Å": 0.44, "the_cell's_moment_μB": 0, "highest_filled_orbital": {"eV": 2.96, "percent_on_the_guest": 28}, "lowest_empty_orbital": {"eV": 5.34, "percent_on_the_guest": 9}}, "-4": {"nearest_atoms_Å": {"Zr": [2.48, 2.49, 2.53, 2.78, 2.86], "O": [2.73, 2.73, 2.8, 2.9, 2.94, 2.96, 3.07]}, "largest_move_of_a_host_atom_Å": 2.93, "the_cell's_moment_μB": 0, "highest_filled_orbital": {"eV": 3.08, "percent_on_the_guest": 38}, "lowest_empty_orbital": {"eV": 5.32, "percent_on_the_guest": 2}}}}, "DD-RSH-CAM": {"moments_and_shares": "Hirshfeld's and Voronoi's, in our DFT code", "by_charge": {"+4": {"nearest_atoms_Å": {"O": [1.75, 1.75, 1.78, 1.78, 1.78, 1.79]}, "largest_move_of_a_host_atom_Å": 0.9, "the_cell's_moment_μB": 0, "highest_filled_orbital": {"eV": -0.05, "percent_on_the_guest": 0}, "lowest_empty_orbital": {"eV": 6.52, "percent_on_the_guest": 0}}, "+1": {"nearest_atoms_Å": {"O": [1.66, 1.67, 1.69, 2.4]}, "largest_move_of_a_host_atom_Å": 1.49, "the_cell's_moment_μB": 1, "moment_on_the_guest_μB": 0.01, "highest_filled_orbital": {"eV": 4.3, "percent_on_the_guest": 2}, "lowest_empty_orbital": {"eV": 6.19, "percent_on_the_guest": 1}}, "0": {"nearest_atoms_Å": {"O": [1.68, 1.7, 2.24], "Zr": [2.56]}, "largest_move_of_a_host_atom_Å": 0.46, "the_cell's_moment_μB": 0, "highest_filled_orbital": {"eV": 3.37, "percent_on_the_guest": 28}, "lowest_empty_orbital": {"eV": 6.28, "percent_on_the_guest": 9}}, "-4": {"nearest_atoms_Å": {"Zr": [2.47, 2.5, 2.53, 2.81, 2.88], "O": [2.72, 2.75, 2.81, 2.9, 2.95, 3.0, 3.05]}, "largest_move_of_a_host_atom_Å": 2.94, "the_cell's_moment_μB": 0, "highest_filled_orbital": {"eV": 3.42, "percent_on_the_guest": 40}, "lowest_empty_orbital": {"eV": 6.22, "percent_on_the_guest": 3}}}}}, "structure": {"host": {"relaxed_in": "r²SCAN", "relaxed_by": "our DFT code", "cell": {"a": 5.286, "b": 5.072, "c": 5.097}, "sites": [["Zr", "4a", 0.0306, 0.2335, 0], ["O", "4a", 0.1342, 0.4323, 0.3583], ["O", "4a", 0.2294, 0.9637, 0.7512]], "starting_structure": "a calculated one from the Materials Project"}, "defect_in_r²SCAN": {"supercell_vectors_Å": [[10.572, 0.0, 0.0], [5.286, -10.144, 0.0], [5.286, 0.0, -10.195]], "the_16_nearest_atoms_from_the_guest_by_charge_Å": {"+4": [["O", -1.25, 0.82, -0.91], ["O", 0.34, -1.12, -1.33], ["O", -1.24, -0.99, 0.8], ["O", 0.01, 1.25, 1.28], ["O", 1.11, -1.03, 0.94], ["O", 1.2, 1.17, -0.77], ["Zr", 2.7, -0.18, -0.15], ["Zr", -0.57, 2.71, -0.23], ["Zr", -0.58, -2.77, -0.2], ["Zr", -0.82, 0.02, 2.74], ["Zr", -0.9, -0.25, -2.85], ["O", -2.18, -1.58, -1.45], ["Zr", -3.15, -0.18, -0.12], ["O", -2.58, 0.85, 1.72], ["O", 2.9, 0.93, 1.6], ["O", 0.06, 1.43, -3.5]], "+2": [["O", 1.15, -0.81, -0.99], ["O", -1.3, -1.1, -0.61], ["O", -0.63, 1.16, -1.27], ["O", -0.08, -1.17, 1.44], ["O", -1.01, 1.32, 1.13], ["Zr", 0.82, 0.56, 2.42], ["Zr", 0.43, -2.63, -0.15], ["Zr", -2.65, 0.48, -0.1], ["Zr", 0.43, 2.76, -0.08], ["O", 1.91, 1.73, -1.42], ["Zr", 0.73, 0.42, -2.85], ["Zr", 2.95, 0.46, -0.04], ["O", 1.9, 2.08, 1.28], ["O", 2.52, -0.53, 1.75], ["O", -2.92, -0.58, 1.72], ["O", -0.24, -1.27, -3.41]], "0": [["O", -0.98, 0.92, -1.05], ["O", 0.86, -0.97, -1.15], ["O", 1.19, -1.31, 1.3], ["Zr", -0.01, 2.54, 0.13], ["O", 1.86, 1.64, -0.68], ["Zr", -0.48, -0.25, 2.59], ["Zr", -0.18, -2.66, 0.13], ["Zr", 2.67, -0.16, 0.09], ["O", -1.69, -1.62, -1.31], ["Zr", -2.73, -0.34, 0.09], ["O", 0.36, 1.66, 2.24], ["Zr", -0.5, -0.26, -2.78], ["O", -1.64, -1.88, 1.44], ["O", -2.22, 0.73, 1.86], ["O", 0.51, 1.41, -3.32], ["O", 3.07, 0.75, 1.94]], "-4": [["Zr", -2.38, -0.17, 0.53], ["Zr", 0.74, 2.36, 0.33], ["Zr", 0.38, -0.64, -2.42], ["O", -0.63, -2.32, -1.28], ["O", 1.97, -1.53, -1.1], ["Zr", 0.28, -0.52, 2.71], ["O", -0.86, -2.11, 1.58], ["Zr", 0.69, -2.77, 0.24], ["O", 2.59, 1.31, -0.36], ["O", 1.96, -1.55, 1.56], ["O", 1.15, 1.35, 2.37], ["O", -1.65, 0.27, 2.59], ["O", -2.44, 1.86, 0.78], ["Zr", 3.31, -0.53, 0.25], ["O", -1.34, 0.47, -3.09], ["O", -0.85, 3.14, -1.03]]}}}, "notes": {"on all the methods": ["Charges from +4 to −4 were calculated, in a supercell of 96 atoms whose images lie 10.6 Å apart. There, at one mean-value k-point, away from Γ, VASP relaxed 169 defect structures with PBEsol, and then, with r²SCAN, the best at each charge that the defect held. A relaxation stops, often at its first step in the second functional, once it is predicted to gain under 4 meV more in the first or 8 meV in the second (16 after its first step), and that gain is counted. One that runs out of steps may have up to 50 meV left. The size correction (after Kumagai and Oba) uses a static permittivity of 22 to 28 by axis. Of the structures in PBEsol, 96 began from random places, at charges of +4, +2, +1, 0, −1, −2, −3 and −4, and three of these came to no usable end. Where PBEsol left other forms near the best there, the lowest few were relaxed in r²SCAN too. Last, 15 in PBEsol began from the best structure of a nearby charge. That stage, with its finds carried to nearby charges, lowered the first supercell's own state by 0.10 eV at +1. Since the first supercell's size can decide between close structures, three more of them, at charges of +4 and +2, were relaxed in r²SCAN in a larger one too. No clearly lower state came of that. After all that, one more structure was supplied, since other runs of ours suggested a lower state or a further stable charge. At −4 there was one that we had reached by relaxations, at this charge or others, from a structure that our searches by DFT had found for another guest in this crystal. That one was relaxed in r²SCAN in the first supercell and, if it was sound there, in the larger one, which decides. That lowered r²SCAN's own state by 0.35 eV at −4. Each form that we had reached so was also tried in PBEsol at any nearby charge where it seemed promising, and only the best were supplied.", "But for what was supplied, only its likeliest places and some random ones were calculated, so a lower one may have been missed.", "A guest that takes a host atom's site, and leaves that atom between the others, can count as this defect too, but the search often misses such forms. The values aren't compared with those of the two as separate defects, which may cost less.", "At a charge of −4 it has in effect taken one O's site in the first supercell, so the atom without a site is the host's.", "Only the nearest neighbours are listed, so longer bonds may be left out.", "Every value leaves out spin–orbit coupling, which in r²SCAN hardly changes the host's gap.", "The host was relaxed with its symmetry kept. On a coarser k-mesh that both codes took, VASP's gap with the supercell's PAW files differs from our DFT code's in HSE06 by +0.004 eV (+0.1%), and in DD-RSH-CAM by +0.013 eV (+0.2%).", "DD-RSH-CAM's share of exact exchange comes from the electronic permittivity in r²SCAN, and wasn't made self-consistent. Fitted to the screening in the random-phase approximation on r²SCAN's bands, its inverse range is 1.49 Å⁻¹.", "The search can still miss a lower structure. In 91 settled defects of a random sample, twelve further random starting structures at each charge that they held lowered the least energy at some Fermi level by over 0.1 eV in 11, in r²SCAN's first supercell. The median of those falls was 0.4 eV (17% of the gap), and the largest 1.9 eV. Counting unstable charges too, 27 of 424 states fell by over 0.1 eV. This record's values include no such further random structures.", "At a charge of +1, the stage with random starts replaced the search's earlier state, for a gain of under 0.5 eV. That earlier state didn't go on to any larger supercell or hybrid, where it could be the lower. ", "To scale any error here, 0.1 eV is 1.8% of this crystal's gap in HSE06. The tests and other runs of ours that the methods' notes cite mostly used earlier builds of the programs."], "on r²SCAN": ["Aligned by the mean electrostatic potential, HSE06's valence-band top lies 0.73 eV below r²SCAN's, and its conduction-band bottom 0.38 eV above r²SCAN's, whose gap is 4.39 eV with the supercell's settings. Unless it is said below, a deep level stays put while those edges move, so its depth changes by that edge's shift.", "With r²SCAN, VASP also relaxed the states that are stable or nearly so in a larger supercell, of 192 atoms whose images lie 14.4 Å apart, and corrected them likewise. That changed their energies by +0.50 eV at +4, +0.15 eV at +3, +0.07 eV at +2, +0.07 eV at +1, −0.06 eV at 0, −0.08 eV at −1, −0.08 eV at −2, −0.19 eV at −3 and −0.23 eV at −4. The results include those changes, while the structures and the relaxation that follows a capture are the first cell's. Any other charge takes the change of the nearest one that was repeated. Counting from the valence-band top, the first cell alone gave (+4/+2) at 4.09 eV; (+2/0) at 4.25 eV; (0/−4) at 4.76 eV. A still larger cell might move (+4/+2) and the formation energy by up to as much again, either way.", "The level (+4/+2) takes more than one electron at once (negative U), and there the charge +3 lies 0.39 eV higher. The level (+2/0) takes more than one electron at once, but there the charge +1 lies 0.09 eV higher, so near that a negative U isn't shown. The level (0/−4) takes more than one electron at once (negative U), and there the charge −1 lies 0.11 eV higher, −2 lies 0.28 eV higher and −3 lies 0.60 eV higher.", "At a charge of +2, it has 5 O at 1.72 to 2.01 Å. At a charge of +4, it has 6 O at 1.75 to 1.85 Å, and one O atom has moved 0.9 Å towards it. At a charge of 0, it has 2 O at 1.72 Å. At a charge of −4, it has 5 Zr at 2.44 to 2.87 Å and 6 O at 2.73 to 2.96 Å, and one O atom has moved 2.9 Å away from it.", "At a charge of −2 it or the atoms near it can rearrange, but the best such structure that was found misses being stable by 0.28 eV where it comes nearest: it has 1 O at 1.78 Å.", "From its element at 0 K, whatever else that would form, it costs 0.07 eV less.", "Of that relaxation, 0.32 eV is the correction for the cell's size, mostly for the ions' polarisation beyond it. The motion and its forces are only those within the cell. By the forces that set off that motion, the phonons' mean energy is 68 meV, and so the Huang–Rhys factor is 20. That makes the band 0.72 eV wide at half its height in the cold, and 0.78 eV at 300 K. The two states' parabolas cross 0.79 eV up, which is the classical barrier to capture without light. Any error in HSE06's gap passes into these energies. That isn't among the levels above, since the state at a charge of +3 misses being stable by 0.39 eV where it comes nearest. In that state, with one unpaired electron and 43% of the atoms' spin on one Zr and one Si, it has 5 O at 1.70 to 1.82 Å. Stiff modes rule the phonons' mean energy, so the Huang–Rhys factor is a lower bound. The hole is taken from its band's edge, though by this method it first traps itself in this crystal, by 0.52 eV, which would lower the zero-phonon line by as much. In our tests of an earlier version of this method in GaN, emission peaks were 0.15 to 0.9 eV too low, or 4 to 26% of its gap.", "O₂ is taken as no richer than at 1000 K and 1 bar, and all else is at 0 K. With the Fermi level less than 2.57 eV above the valence-band top its energy is below zero, so it would form until it had pushed the Fermi level back.", "The size correction reaches 1.5 eV in the first supercell, so the energy at a charge of +4 is less sure. HSE06 often makes so wide a gap too narrow, by a few tenths of an eV or, in the widest, by over 2 eV, so levels may lie further from one edge or both than is given, and one just inside the true gap may be missed. The edges' error also passes into the formation energies of charged states, and of those with a shallow or localised carrier.", "The chemical potentials rest on energies at 0 K in r²SCAN, by our DFT code, of the elements, the host and any competing phases, each relaxed within its symmetry and searched for lower magnetic states in small cells. Those phases were picked from lists of known and predicted crystals by earlier calculations and learned potentials' estimates, so one may have been missed. Unmeasured cells that seem to be only the host with a little of the guest weren't counted."], "on HSE06": ["Our DFT code then relaxed the perfect cell and eleven of the defect's structures in HSE06, on the same lattice. The perfect cell's atoms moved by up to 0.02 Å, which gained 0.05 eV, and the defect's structures were given the same moves beforehand. The valence-band top and the gap of 5.53 eV are HSE06's by our DFT code for the crystal's own cell, whose atoms were relaxed likewise, but on a k-mesh and with its symmetry kept. That widened the gap by 0.03 eV.", "At each structure's end our DFT code searched for a lower electronic state, with the net spin free. The atoms were held in that search, so it can miss a state that is lower only once they have moved. For the states that count it found none more than 0.03 eV lower.", "At a charge of −2 the defect was also relaxed from the structure and spin that it has in DD-RSH-CAM, which gave the state that counts, whose gain on relaxing is from there. Last, this hybrid relaxed the defect straight from each supplied structure. At −4 that gave the state that counts, whose gain on relaxing is from there.", "With r²SCAN, VASP also relaxed the states that are stable or nearly so in a larger supercell, of 192 atoms whose images lie 14.4 Å apart, and corrected them likewise. That changed their energies by +0.50 eV at +4, +0.15 eV at +3, +0.07 eV at +2, +0.07 eV at +1, −0.06 eV at 0, −0.08 eV at −1, −0.08 eV at −2, −0.19 eV at −3 and −0.23 eV at −4. HSE06 wasn't run in that cell, and its energies at those charges are given the same changes. A still larger cell might move a level by up to as much again, either way. Any other charge takes the change of the nearest one that was repeated.", "As the Fermi level rises through the gap, the defect's charge goes from +4 to +2, then +1, then 0, then −4. (+4/+2) lies 4.07 eV above the valence-band top and 1.46 eV below the conduction-band bottom. It takes more than one electron at once (negative U), and there the charge +3 lies 0.58 eV higher. (+2/+1) lies 4.29 eV above the valence-band top and 1.24 eV below the conduction-band bottom. (+1/0) lies 4.34 eV above the valence-band top and 1.18 eV below the conduction-band bottom. (0/−4) lies 4.79 eV above the valence-band top and 0.74 eV below the conduction-band bottom. It takes more than one electron at once (negative U), and there the charge −1 lies 0.18 eV higher, −2 lies 0.07 eV higher and −3 lies 0.71 eV higher.", "Counting from the valence-band top, the study from r²SCAN's energies, in HSE06's gap of 5.50 eV on r²SCAN's structure, has (+4/+2) at 3.88 eV; (+2/0) at 4.19 eV; (0/−4) at 4.71 eV.", "At a charge of +2, it has 5 O at 1.71 to 2.02 Å. At a charge of +1, with one unpaired electron and 57% of the atoms' spin on two Zr, it has 3 O at 1.67 to 1.70 Å, and one Zr atom has moved 1.5 Å away from it. At a charge of +4, it has 6 O at 1.75 to 1.83 Å, and one O atom has moved 0.9 Å towards it. At a charge of 0, it has 2 O at 1.70 Å. At a charge of −4, it has 5 Zr at 2.48 to 2.86 Å and 6 O at 2.73 to 2.96 Å, and one O atom has moved 2.9 Å away from it.", "At a charge of −2 it can rearrange, but the best such structure that was found misses being stable by 0.07 eV where it comes nearest: it has 1 O at 1.76 Å, and one O atom has moved 1.2 Å away from it.", "The defect's own relaxation in HSE06 gained 0.05 eV at +4, 0.04 eV at +3, 0.03 eV at +2, 0.05 eV at +1, 0.03 eV at 0, 0.03 eV at −1, 0.06 eV at −2, 0.03 eV at −3 and 0.04 eV at −4.", "At a charge of +1 the defect can capture a hole from the valence-band top, which frees 4.29 eV. The atoms then rearrange, by 21.0 amu^½ Å in mass-weighted distance, and give 0.64 eV to phonons, so the emission peaks at 3.65 eV. Of that relaxation, 0.19 eV is the correction for the cell's size, mostly for the ions' polarisation beyond it. The motion and its forces are only those within the cell. An atom moves by 1.5 Å or more, even to the nearest copy of the final structure. Any error in HSE06's gap passes into these energies. So this capture's relaxation probably includes a step from one well to another, which one pair of parabolas doesn't describe, and no phonon energy, Huang–Rhys factor, barrier or width is given. This hybrid's light, as it's calculated here, wasn't checked against measurement.", "The charge +1 is stable by only 0.02 eV, which is within this method's error, so it may not be stable at all. HSE06 often makes so wide a gap too narrow, by a few tenths of an eV or, in the widest, by over 2 eV, so levels may lie further from one edge or both than is given, and one just inside the true gap may be missed."], "on DD-RSH-CAM": ["Our DFT code then relaxed the perfect cell and eleven of the defect's structures in DD-RSH-CAM, on the same lattice. The perfect cell's atoms moved by up to 0.06 Å, which gained 0.20 eV, and the defect's structures were given the same moves beforehand. The valence-band top and the gap of 6.48 eV are DD-RSH-CAM's by our DFT code for the crystal's own cell, whose atoms were relaxed likewise, but on a k-mesh and with its symmetry kept. That widened the gap by 0.08 eV. DD-RSH-CAM's share of exact exchange falls from 100% at short range to 20% at long range, which is the inverse of the crystal's electronic permittivity, and is half way between at 0.3 Å. Where a band edge is made of d levels whose shell isn't full, DD-RSH-CAM's gap can be far too wide: by 1 to 3 eV in the monoxides from MnO to NiO (Liu et al., 2020, J. Phys.: Condens. Matter 32, 015502). In our tests it is 0.7 eV too wide in TiO₂, whose shell is empty, and in LiCoO₂, whose cobalt has no moment, it is 6.5 eV where HSE06 gives 4.2.", "At each structure's end our DFT code searched for a lower electronic state, with the net spin free. The atoms were held in that search, so it can miss a state that is lower only once they have moved. For the states that count it found none more than 0.03 eV lower.", "At a charge of −2 the defect was also relaxed from the structure and spin that it has in HSE06, which gave no clearly lower state that it holds tightly. Last, this hybrid relaxed the defect straight from each supplied structure. At −4 that gave the state that counts, whose gain on relaxing is from there.", "With r²SCAN, VASP also relaxed the states that are stable or nearly so in a larger supercell, of 192 atoms whose images lie 14.4 Å apart, and corrected them likewise. That changed their energies by +0.50 eV at +4, +0.15 eV at +3, +0.07 eV at +2, +0.07 eV at +1, −0.06 eV at 0, −0.08 eV at −1, −0.08 eV at −2, −0.19 eV at −3 and −0.23 eV at −4. DD-RSH-CAM wasn't run in that cell, and its energies at those charges are given the same changes. A still larger cell might move a level by up to as much again, either way. Any other charge takes the change of the nearest one that was repeated.", "As the Fermi level rises through the gap, the defect's charge goes from +4 to +1, then 0, then −4. (+4/+1) lies 4.87 eV above the valence-band top and 1.60 eV below the conduction-band bottom. It takes more than one electron at once (negative U), and there the charge +3 lies 0.76 eV higher and +2 lies 0.10 eV higher. (+1/0) lies 5.23 eV above the valence-band top and 1.25 eV below the conduction-band bottom. (0/−4) lies 5.41 eV above the valence-band top and 1.07 eV below the conduction-band bottom. It takes more than one electron at once (negative U), and there the charge −1 lies 0.22 eV higher, −2 lies 0.01 eV higher and −3 lies 0.82 eV higher.", "Counting from the valence-band top, the study from r²SCAN's energies, in HSE06's gap of 5.5 eV, has (+4/+2) at 3.88 eV; (+2/0) at 4.19 eV; (0/−4) at 4.71 eV. That puts (+4/+2) 1.62 eV, (+2/0) 1.31 eV and (0/−4) 0.78 eV below HSE06's conduction-band bottom.", "At a charge of +1, with one unpaired electron and 59% of the atoms' spin on two Zr, it has 3 O at 1.66 to 1.69 Å, and one Zr atom has moved 1.5 Å away from it. At a charge of +4, it has 6 O at 1.75 to 1.79 Å, and one O atom has moved 0.9 Å towards it. At a charge of 0, it has 2 O at 1.69 Å. At a charge of −4, it has 5 Zr at 2.47 to 2.88 Å and 6 O at 2.72 to 3.00 Å, and one O atom has moved 2.9 Å away from it.", "At a charge of −2 it can rearrange, but the best such structure that was found misses being stable by 0.01 eV where it comes nearest: it has 1 O at 1.75 Å, and one O atom has moved 1.2 Å away from it.", "The defect's own relaxation in DD-RSH-CAM gained 0.24 eV at +4, 0.15 eV at +3, 0.14 eV at +2, 0.17 eV at +1, 0.14 eV at 0, 0.13 eV at −1, 0.47 eV at −2, 0.14 eV at −3 and 0.19 eV at −4.", "The following capture's numbers are only for information, and aren't settled, since one of its two states isn't counted as stable. At a charge of +1 the defect can capture a hole from the valence-band top, which frees 4.78 eV. The atoms then rearrange, by 20.9 amu^½ Å in mass-weighted distance, and give 0.50 eV to phonons, so the emission peaks at 4.28 eV. Of that relaxation, 0.19 eV is the correction for the cell's size, mostly for the ions' polarisation beyond it. The motion and its forces are only those within the cell. An atom moves by 1.5 Å or more, even to the nearest copy of the final structure. Any error in DD-RSH-CAM's gap passes into these energies. So this capture's relaxation probably includes a step from one well to another, which one pair of parabolas doesn't describe, and no phonon energy, Huang–Rhys factor, barrier or width is given. This capture is at the level (+2/+1), 4.78 eV above the valence-band top and 1.70 eV below the conduction-band bottom. That isn't among the levels above, since the state at a charge of +2 misses being stable by 0.10 eV where it comes nearest. In that state, it has 5 O at 1.69 to 2.03 Å."]}, "run_times": ["HSE06 single point, with a search for lower states, in our DFT code, 2 runs (96 to 97 atoms): 406 to 512 s each on 8 vCPUs (AMD EPYC, Intel Xeon).", "HSE06 relaxation, with a search for lower states, in our DFT code, 12 runs (96 to 97 atoms): 405 to 4,199 s each on 8 vCPUs (AMD EPYC, Intel Xeon).", "HSE06 band edges of the host in our DFT code (12 atoms): 16 s on 16 vCPUs (AMD EPYC).", "HSE06 relaxation of the host's own cell in our DFT code (12 atoms): 37 s on 8 vCPUs (AMD EPYC).", "HSE06 band edges of the host in our DFT code (12 atoms): 73 s on 8 vCPUs (Intel Xeon).", "DD-RSH-CAM single point, with a search for lower states, in our DFT code, 2 runs (96 to 97 atoms): 404 to 825 s each on 8 vCPUs (AMD EPYC).", "DD-RSH-CAM relaxation, with a search for lower states, in our DFT code, 13 runs (96 to 97 atoms): 855 to 7,663 s each on 8 vCPUs (AMD EPYC, Intel Xeon).", "DD-RSH-CAM band edges of the host in our DFT code (12 atoms): 26 s on 16 vCPUs (AMD EPYC).", "DD-RSH-CAM relaxation of the host's own cell in our DFT code (12 atoms): 79 s on 8 vCPUs (AMD EPYC).", "DD-RSH-CAM band edges of the host in our DFT code (12 atoms): 36 s on 8 vCPUs (AMD EPYC).", "HSE06 relaxation, with a search for lower states, in our DFT code (97 atoms): 22 s on one H100.", "DD-RSH-CAM relaxation, with a search for lower states, in our DFT code (97 atoms): 38 s on one H100.", "HSE06 single point of a reference in our DFT code (2 atoms): 11 s on 8 vCPUs (AMD EPYC).", "r²SCAN single point, with a search for lower states, in our DFT code, 5 runs (96 to 97 atoms): 75 to 246 s each on 8 vCPUs (AMD EPYC, AMD EPYC 9755, Intel Xeon).", "r²SCAN single point of a reference in our DFT code (2 atoms): 3 s on 8 vCPUs (AMD EPYC).", "G₀W₀ of the host in our DFT code (12 atoms): 18 s on 16 vCPUs (AMD EPYC).", "G₀W₀ of a doped supercell in our DFT code, 4 runs (97 atoms): 80 to 202 s each on 16 vCPUs (AMD EPYC, AMD EPYC 9755, Intel Xeon)."]}